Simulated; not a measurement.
{"formula": "PbTi2O6", "space_group": "C2/m", "property": "Bader charges", "method": {"name": "r²SCAN, with Bader's analysis of the density", "program": "our DFT code", "known_error": "In our tests on over 100 crystals, our DFT code's and VASP's mean charges of an element differed by 0.01 e in the median, and by about 0.3 e at most, in perchlorates, where our DFT code's match a calculation with all the electrons."}, "notes": ["Sites are numbered by element in the order of the structure's list, and are given only where an element's atoms differ by 0.05 e or more.", "A Bader charge is not an oxidation state: in a salt it's usually smaller, and in an alloy it also counts how the atoms share the space.", "Our own script averages the atoms' charges, and gives any maximum of the density on a bond between two like atoms of a non-metal or metalloid to those atoms.", "The values leave out spin–orbit coupling.", "The remaining notes are on the crystal's structure and ground state.", "The gap in r²SCAN is typically 20 to 30% too narrow, by our tests."], "values": {"mean_charges_e": {"Pb": 2.2, "Ti": 2.36, "O": -1.15}, "charges_of_unlike_sites_e": {"O1": -1.15, "O2": -1.21, "O3": -1.1}, "mean_basin_volumes_Å3": {"Pb": 14.2, "Ti": 6.9, "O": 13.4}}, "structure": {"cell": {"a": 9.827, "b": 3.657, "c": 6.711, "beta": 115.84}, "sites": [["Pb", "2a", 0, 0, 0], ["Ti", "4i", 0.177, 0, 0.6155], ["O", "4i", 0.0156, 0, 0.6932], ["O", "4i", 0.2899, 0, 0.4145], ["O", "4i", 0.3484, 0, 0.8946]], "relaxed_in": "r²SCAN", "starting_structure": "a calculated one, made by putting other elements into a structure from the Materials Project or the Crystallography Open Database and relaxing it with the learned potential PET-OMat"}, "ground_state": {"method": "r²SCAN", "program": "our DFT code", "energy_above_hull_meV_per_atom": 17, "magnetic_order": "none"}, "run_times": {"this_property": ["Our DFT code, r²SCAN single point with Bader charges (9 atoms, 400 k-points): 17 s on 4 vCPUs (AMD EPYC)."]}}